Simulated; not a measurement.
{"formula": "Ba2MnWO6", "space_group": "Fm-3m", "property": "dielectric response", "method": {"name": "PBEsol+U (U = 3.9 eV on Mn and 6.2 eV on W) perturbation theory, at 0 K, in its magnetic order and averaged over that order's domains", "program": "dft", "known_error": "In our tests of PBEsol on magnetic insulators, nearly all with a U, the electronic permittivity was typically 17% above the measured one (17 crystals, whose mean errors ran from 5 to 40%), and the static one typically 15% off, mostly too high, and at worst by about 43% (19, many measured at room temperature)."}, "notes": ["The indices and the reflectance, at normal incidence, hold well below the gap and above the vibrations, and the polarisability is by Clausius and Mossotti's relation.", "Tensors have x along a and y in the plane of a and b, and a Born tensor is that of the atom at its site's listed position, with a row for each direction of the field.", "The listed frequencies are harmonic, at Γ and transverse, with each degenerate set given once. Stability away from Γ wasn't calculated.", "The values leave out spin–orbit coupling.", "The remaining notes are on the crystal's structure and ground state.", "In our tests on oxides of divalent Mn or Ni, the gap in r²SCAN with a U was mostly too narrow, by up to 1.8 eV.", "r²SCAN+U can choose the wrong magnetic order, or give one to a crystal that really has none."], "caution": "Some of these results are doubtful; see the notes after them.", "structure": {"cell": {"a": 8.222}, "sites": [["Ba", "8c", 0.25, 0.25, 0.25], ["Mn", "4a", 0, 0, 0], ["W", "4b", 0.5, 0.5, 0.5], ["O", "24e", 0.2656, 0, 0]], "relaxed_in": "r²SCAN+U (U = 1.7 eV on Mn and 3 eV on W)", "starting_structure": "a calculated one from the Materials Project"}, "values": {"static_permittivity": 34.8, "electronic_permittivity": 4.88, "ionic_permittivity": 30.0, "refractive_index": 2.21, "principal_refractive_indices": [2.21, 2.21, 2.21], "birefringence": 0.0, "reflectance_below_the_gap": 0.142, "electronic_polarisability_Å3_per_formula_unit": 18.5, "static_permittivity_tensor": [[34.8, 0, 0], [0, 34.8, 0], [0, 0, 34.8]], "electronic_permittivity_tensor": [[4.88, 0, 0], [0, 4.88, 0], [0, 0, 4.88]], "born_charges_e": [{"site": "Ba", "mean": 2.86}, {"site": "Mn", "mean": 3.07}, {"site": "W", "mean": 7.16}, {"site": "O", "mean": -2.66, "tensor": [[-4.18, 0, 0], [0, -1.89, 0], [0, 0, -1.89]]}], "infrared_active_frequencies_cm-1": [108, 188, 284, 579], "permittivity_that_each_adds": [15.2, 9.56, 3.7, 1.49], "other_optical_frequencies_cm-1": [36, 104, 205, 400, 568, 814], "highest_polar_longitudinal_frequency_cm-1": 706}, "measured": ["The measured highest zone-centre phonon that isn't an LO mode is 810 cm⁻¹ (quoted by Andrews et al., Dalton Transactions, 2015).", "A measured frequency includes anharmonicity, which a harmonic one leaves out, and a mode that the measurement doesn't see can lie higher.", "Measured: highest zone-centre phonon 810 cm⁻¹ (powder, Raman)."], "ground_state": {"method": "r²SCAN+U", "program": "dft", "energy_above_hull_meV_per_atom": 0, "magnetic_order": "antiferromagnetic"}, "notes_on_the_results": {"notes": ["Perturbation theory here doesn't take r²SCAN+U with spin, so the crystal was relaxed again in PBEsol+U, with a U of 3.9 eV on Mn and 6.2 eV on W. These results are for that crystal, and the structure that is given is the one from which it began. The new cell is 1.4% smaller, and its gap on the k-mesh is 2.50 eV.", "Of the 30.0 that the ions add to the mean permittivity, 15.2 comes from the vibration at 108 cm⁻¹ (kinetic energy 53% Ba, 24% O and 22% W), 9.56 from that at 188 cm⁻¹ (76% Mn and 22% O) and 3.70 from that at 284 cm⁻¹ (44% W, 42% O and 14% Mn). The polar vibrations' mean frequency, weighted by what each adds and taken over inverse squares, is 136 cm⁻¹.", "The lowest optical vibration's kinetic energy is 100% O, and the highest one's 100% O.", "The structure's symmetry forbids piezoelectricity."]}, "run_times": {"this_property": ["PBEsol+U single point, 2 runs (20 atoms, spin-polarised): 12 s (32 k-points) and 32 s (196 k-points) on 4 vCPUs (AMD EPYC).", "PBEsol+U relaxation (20 atoms, 32 k-points, spin-polarised, 5 steps): 33 s on 4 vCPUs (AMD EPYC).", "PBEsol+U single point with band energies, 2 runs (20 atoms, 196 k-points, spin-polarised): 12 s (bands at 40 k-points) and 13 s (bands at 21 k-points) on 16 vCPUs (AMD EPYC).", "PBEsol+U DFPT Γ-point phonons, permittivity and Born charges with their ground state (20 atoms, 64 k-points, 128-point k-mesh for the field's response in a reduced basis, spin-polarised): 6.9 min on 16 vCPUs (AMD EPYC).", "Together these used 2.0 vCPU-hours."]}}